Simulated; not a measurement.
{"material": "amorphous Ni₇₀W₃₀", "family": "amorphous metals", "design": {"base": "Ni", "second": "W", "second_percent": 30, "third": null, "third_percent": 0, "fourth": null, "fourth_percent": 0}, "nominal_atomic_percent": {"Ni": 70.0, "W": 30.0}, "method": "One cell of this glass, which learned potentials quenched from the melt and DFT then relaxed. One cell's values scatter about the glass's. So fast a quench leaves more disorder than a real glass has, and the composition may really crystallise or unmix. VASP then calculated the cells in r²SCAN at one k-point, without spin. A cell counts as relaxed if no force is over 0.15 eV/Å. For the moduli, our DFT code relaxed the atoms of this cell further, to a tolerance of 0.01 eV/Å, in r²SCAN at one k-point, at VASP's volume and with spin treated as in VASP. No atom moved by more than 0.02 Å. Our DFT code then relaxed the atoms again under each of six strains, at ±1%. A cell gives no moduli if an atom then moves by over 0.15 Å. One k-point is coarse for a metal, so a finer mesh could move the moduli either way. The moduli are Voigt's averages, an upper bound. Neighbours are counted within the mean of their solid-angle shells, and their means are over the atoms. The mean bond length averages each kind of bond's median. The formation energy is from the elements' crystals and molecules, whose runs had their own cutoff and k-meshes, with no correction.", "check_against_measurements": {"summary": "Against measurements on amorphous metals, this method's mean error, and its root-mean-square error in a change, were: density 3% high and 9% (31 cases); Young's modulus 9% low and 17% (58 cases, and 2 with no value). Over amorphous materials of all sorts, they were 1% high and 2% for 50 bond lengths, and 1% high and 13% for 53 coordination numbers. No formation energy or thermal conductivity was compared. Magnetisations were compared almost only for alloys rich in Fe, Co and Ni. The spins start parallel, so a dilute alloy can keep a moment here and really be no ferromagnet, as Co₄₅Y₅₅ did, with 0.12 T. Moduli for which DFT relaxed the atoms under strain, as here, weren't compared with measurements. In those that were, a learned potential proposed how the atoms shift, which relaxes them less fully, and so gives stiffer values. So this record's method is probably further below measured moduli, on average, than that comparison shows.", "properties": {"density": {"bar": "missed, with an error in a change of 9%, against a bar of 5.5% and 80% for predicting no change", "least_change_taken_as_resolved": "10%"}, "Young's modulus": {"bar": "unchecked", "least_change_taken_as_resolved": "22%"}}}, "atoms_in_the_cell": {"Ni": 70, "W": 30}, "density_g_per_cm3": 13.128, "youngs_modulus_gpa": 151.498, "mean_coordination": 12.32, "mean_bond_length_angstrom": 2.574, "formation_energy_ev_per_atom": 0.138, "bulk_modulus_gpa": 249.936, "shear_modulus_gpa": 54.146, "failures": [], "structure_from_the_learned_potential": {"cubic_cell_side_angstrom": 10.68, "positions_angstrom": {"Ni": [[2.232, 8.898, 9.952], [5.795, 7.905, 8.322], [2.05, 10.474, 5.081], [3.41, 2.45, 3.18], [7.285, 0.22, 4.061], [2.749, 2.935, 7.885], [1.119, 9.32, 3.06], [5.135, 2.916, 7.934], [2.556, 1.78, 1.086], [5.291, 6.725, 6.426], [9.419, 6.805, 9.582], [7.921, 5.022, 8.123], [8.085, 8.684, 8.312], [3.101, 0.026, 2.666], [1.292, 4.062, 6.452], [8.713, 6.604, 1.421], [9.287, 4.029, 9.651], [6.23, 9.528, 10.18], [9.711, 0.16, 0.614], [4.064, 4.35, 9.46], [10.053, 7.69, 7.12], [8.628, 8.904, 5.145], [1.977, 5.15, 8.639], [8.896, 4.161, 1.306], [8.026, 0.107, 9.511], [3.933, 1.932, 9.663], [6.748, 4.111, 10.229], [6.487, 3.987, 6.43], [9.574, 3.012, 7.141], [6.069, 1.566, 10.507], [8.592, 4.804, 5.789], [5.678, 5.501, 8.385], [8.17, 2.39, 5.248], [6.393, 7.609, 1.318], [9.885, 1.3, 8.91], [8.377, 2.11, 0.057], [5.284, 1.149, 2.207], [0.621, 8.486, 5.198], [0.968, 7.207, 8.935], [1.313, 10.388, 0.876], [6.198, 5.43, 4.621], [0.899, 3.467, 2.351], [0.631, 3.23, 8.771], [1.871, 2.176, 4.99], [8.459, 8.723, 0.308], [5.261, 9.421, 2.272], [4.3, 6.82, 2.351], [10.321, 5.39, 2.902], [3.738, 5.064, 7.015], [9.925, 9.99, 7.031], [10.005, 7.758, 3.276], [4.436, 4.59, 3.298], [6.068, 1.566, 6.123], [9.53, 10.084, 2.924], [8.167, 6.577, 4.007], [2.166, 3.708, 10.572], [4.48, 8.037, 10.565], [8.129, 4.161, 3.581], [2.795, 8.53, 1.537], [2.005, 4.634, 4.277], [10.523, 6.107, 5.161], [3.444, 8.611, 3.794], [5.073, 5.768, 0.28], [8.104, 0.615, 6.896], [6.898, 2.887, 1.679], [5.969, 0.527, 8.326], [2.618, 4.898, 1.916], [3.712, 6.361, 4.754], [3.432, 7.167, 8.41], [7.726, 8.677, 2.8]], "W": [[0.832, 1.299, 7.018], [7.372, 0.083, 1.4], [10.347, 9.376, 9.373], [1.853, 6.642, 6.466], [1.702, 6.869, 3.238], [3.707, 0.888, 6.903], [0.892, 1.098, 2.922], [4.135, 9.657, 8.593], [1.628, 9.292, 7.472], [7.5, 2.476, 8.379], [0.125, 2.321, 0.343], [3.795, 8.69, 6.142], [10.32, 5.361, 7.698], [7.716, 6.953, 6.508], [6.298, 9.593, 6.369], [9.031, 1.961, 2.708], [10.41, 3.439, 4.616], [4.037, 3.306, 5.502], [4.003, 10.545, 0.363], [4.649, 0.222, 4.528], [1.852, 0.773, 9.342], [9.922, 0.604, 4.987], [6.072, 2.766, 3.961], [4.542, 3.361, 1.048], [0.295, 7.99, 0.943], [0.255, 5.316, 0.413], [6.569, 5.352, 2.156], [2.601, 6.452, 0.089], [5.958, 7.987, 4.287], [7.113, 6.748, 9.916]]}}, "structure_relaxed_by_dft": {"cubic_cell_side_angstrom": 10.677, "positions_angstrom": {"Ni": [[2.234, 8.874, 9.94], [5.815, 7.954, 8.218], [2.006, 10.421, 5.138], [3.331, 2.516, 3.142], [7.25, 0.194, 4.026], [2.756, 2.923, 7.844], [1.12, 9.299, 3.067], [5.159, 2.901, 7.965], [2.556, 1.761, 1.071], [5.296, 6.633, 6.428], [9.401, 6.875, 9.563], [7.917, 5.095, 8.167], [8.097, 8.783, 8.203], [3.083, 0.024, 2.662], [1.237, 4.038, 6.461], [8.713, 6.615, 1.379], [9.321, 4.028, 9.631], [6.29, 9.467, 10.126], [9.735, 0.196, 0.568], [4.074, 4.315, 9.452], [10.042, 7.696, 7.141], [8.627, 8.902, 5.151], [2.01, 5.16, 8.639], [8.867, 4.183, 1.294], [8.016, 0.14, 9.535], [3.912, 1.888, 9.641], [6.777, 4.133, 10.245], [6.423, 4.047, 6.44], [9.587, 3.03, 7.148], [6.07, 1.609, 10.521], [8.558, 4.771, 5.816], [5.659, 5.527, 8.435], [8.142, 2.371, 5.296], [6.382, 7.644, 1.325], [9.868, 1.331, 8.925], [8.377, 2.131, 0.077], [5.271, 1.16, 2.211], [0.644, 8.411, 5.189], [0.967, 7.197, 8.932], [1.338, 10.37, 0.874], [6.19, 5.443, 4.585], [0.872, 3.448, 2.388], [0.656, 3.225, 8.78], [1.865, 2.142, 4.975], [8.488, 8.761, 0.347], [5.257, 9.424, 2.338], [4.271, 6.788, 2.303], [10.258, 5.35, 2.95], [3.743, 5.025, 7.0], [10.079, 9.998, 6.871], [10.016, 7.74, 3.264], [4.449, 4.585, 3.285], [6.077, 1.576, 6.171], [9.51, 10.065, 2.813], [8.183, 6.565, 4.02], [2.162, 3.707, 10.577], [4.48, 8.025, 10.549], [8.1, 4.129, 3.607], [2.802, 8.528, 1.54], [2.009, 4.595, 4.316], [10.494, 6.095, 5.212], [3.412, 8.598, 3.809], [5.094, 5.764, 0.288], [8.155, 0.582, 6.96], [6.885, 2.92, 1.702], [5.984, 0.524, 8.349], [2.603, 4.847, 1.95], [3.702, 6.367, 4.718], [3.445, 7.166, 8.394], [7.719, 8.653, 2.844]], "W": [[0.829, 1.341, 7.033], [7.36, 0.085, 1.405], [10.346, 9.412, 9.327], [1.893, 6.613, 6.445], [1.668, 6.816, 3.197], [3.703, 0.876, 6.891], [0.886, 1.068, 2.905], [4.149, 9.673, 8.634], [1.66, 9.234, 7.477], [7.512, 2.508, 8.378], [0.134, 2.351, 0.357], [3.843, 8.67, 6.158], [10.336, 5.37, 7.743], [7.724, 6.947, 6.495], [6.327, 9.66, 6.362], [9.028, 1.98, 2.702], [10.386, 3.391, 4.639], [4.036, 3.259, 5.481], [4.067, 10.531, 0.393], [4.597, 0.234, 4.523], [1.83, 0.744, 9.337], [9.855, 0.633, 4.886], [6.038, 2.711, 3.984], [4.539, 3.358, 0.998], [0.32, 8.025, 0.897], [0.251, 5.348, 0.463], [6.584, 5.374, 2.151], [2.584, 6.431, 0.104], [5.941, 8.01, 4.362], [7.08, 6.834, 9.897]]}}, "run_times": ["tight r²SCAN relaxation in our DFT code, 6 runs (100 atoms): 30 to 57 s each on 16 vCPUs (AMD EPYC).", "r²SCAN relaxations in our DFT code at a strain of each sign, 27 runs (100 atoms): 48 to 221 s each on 16 vCPUs (AMD EPYC)."]}